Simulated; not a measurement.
{"formula": "Cs2MnICl6", "space_group": "I4/mmm", "property": "band gap", "method": {"name": "HSE06, without phonons or spin–orbit coupling, but for the values that name the coupling", "program": "dft", "known_error": "In our tests on 44 magnetic insulators of 3d metals, HSE06 missed the measured gap, mostly an edge of absorption, by 0.7 eV on average, and was usually too wide."}, "notes": ["Whether the gap is direct is judged in the zone of the magnetic cell, which is twice as large as the crystal's primitive cell and folds its bands.", "That is with the moments along c, and is only an estimate, since a magnet's band edges may be other states in the two methods.", "The remaining notes are on the crystal's structure and ground state.", "r²SCAN+U+rVV10 can choose the wrong magnetic order, or give one to a crystal that really has none."], "structure": {"cell": {"a": 7.959, "c": 10.431}, "sites": [["Cs", "4d", 0, 0.5, 0.25], ["Mn", "2a", 0, 0, 0], ["I", "2b", 0, 0, 0.5], ["Cl", "4e", 0, 0, 0.2573], ["Cl", "8h", 0.2038, 0.2038, 0]], "relaxed_in": "r²SCAN+U+rVV10 (U = 1.7 eV on Mn)", "starting_structure": "a calculated one from the Alexandria database"}, "values": {"band_gap_eV": 1.51, "gap_type": "direct", "least_direct_gap_eV": 1.51, "band_gap_with_spin_orbit_eV": 1.31, "sizes_of_the_largest_moments_within_atomic_spheres_μB": {"Mn": 3.8}}, "ground_state": {"method": "r²SCAN+U+rVV10", "program": "dft", "energy_above_hull_meV_per_atom": 82, "band_gap_eV": 0.75, "band_gap_with_spin_orbit_eV": 0.55, "magnetic_order": "antiferromagnetic"}, "notes_on_the_results": {"notes": ["The gap with spin–orbit coupling is HSE06's, less the 0.20 eV that the coupling takes from the gap in r²SCAN+U+rVV10 on this structure."]}, "run_times": {"this_property": ["HSE06 single point with band energies (20 atoms, 18 k-points, bands at 4 k-points, spin-polarised): 42 s on 32 vCPUs (Intel Xeon)."]}}